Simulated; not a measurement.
{"formula": "NbV", "space_group": "Pm-3m", "property": "orbital make-up of the electronic states", "method": {"name": "r²SCAN, with Löwdin's projections of the states", "program": "our DFT code", "known_error": "In our tests on 61 crystals, our DFT code and VASP agreed within 0.05 eV on a centre and 1 point on a share nine times in ten, but another choice of orbitals often changes a share by 10 to 60% of itself, and typically moves a centre by 0.1 eV, or by 0.3 for an early metal's d and 0.7 for a metal's p."}, "notes": ["Our DFT code projects the states on free atoms' orbitals, made orthogonal by Löwdin's method, and our own script averages over energy, so counts and shares are approximate.", "A shell's centre is the mean energy of the middle 80% of its filled states, over all its element's atoms, and its marks are the means around their 10% and 90% points. Its count includes its share of the bonds, so a formally empty shell has one too.", "Energies are from the Fermi level, and states are counted down to −17 eV. A shell may have gaps between its marks, so its centre is a mean and needn't be a level. Weight in a distant band can pull a mark far out, and the centre too.", "Densities of states are of both spins, and are converged to about 5%, except beside narrow peaks and in dips. Those at the Fermi level are averaged over about 0.1 eV, so beside a steep edge they take in its tail.", "The rest of the states lies in shells that aren't named, such as most elements' outer s, or in no orbital, as between the atoms. Most metals' empty p shells aren't projected on, so their neighbours' counts and shares take in part of that weight.", "The remaining notes are on the crystal's structure and ground state.", "r²SCAN can give a metal moments that are too large, or that the real one lacks, and can choose the wrong order."], "structure": {"cell": {"a": 3.178}, "sites": [["Nb", "1a", 0, 0, 0], ["V", "1b", 0.5, 0.5, 0.5]], "relaxed_in": "r²SCAN", "starting_structure": "a calculated one from the Open Quantum Materials Database"}, "values": {"filled_shells": {"Nb 4d": {"electrons_per_atom": 4.4, "centre_eV": -1.95, "lower_mark_eV": -3.5, "upper_mark_eV": -0.4}, "V 3d": {"electrons_per_atom": 3.8, "centre_eV": -1.57, "lower_mark_eV": -3.1, "upper_mark_eV": -0.3}}, "states_at_the_fermi_level_per_eV_per_atom": 1.57, "mean_states_per_eV_per_atom_in_ranges_from_the_fermi_level": {"−1.5 to 0 eV": 1.23, "−0.3 to 0 eV": 1.26, "0 to 0.3 eV": 1.33, "0 to 1.5 eV": 0.79}, "shares_at_the_fermi_level_percent": {"V 3d": 48, "Nb 4d": 40, "the rest": 13}, "states_at_the_fermi_level_per_eV_per_atom_of_its_element": {"Nb 4d": 1.25, "V 3d": 1.49}}, "ground_state": {"method": "r²SCAN", "program": "our DFT code", "energy_above_hull_meV_per_atom": 77, "magnetic_order": "antiferromagnetic"}, "notes_on_the_results": {"notes": ["Within 1.5 eV of the Fermi level the density of states, per eV and atom and averaged over about 0.1 eV, is highest (1.79) at the lower end of that range. Within 1.5 eV of the Fermi level it is lowest (0.43) at +0.85 eV."]}, "run_times": {"this_property": ["Our DFT code, r²SCAN single point with density of states (4 atoms, 10×10×10 k-mesh, 18×18×18 k-mesh for the density of states, spin-polarised): 36 s on 4 vCPUs (Intel Xeon)."]}}